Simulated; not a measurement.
{"formula": "Al2SiO5", "space_group": "Pnnm", "property": "shifts of the vibrations at Γ with pressure", "method": {"name": "harmonic modes at Γ, from force constants by perturbation theory in r²SCAN, in cells with 2% less and more volume, with the shape and atoms relaxed", "program": "The DFT code, with our own scripts for the modes and their slopes", "known_error": "In our tests on 14 insulators without moments, half of 62 measured slopes, all under 10 cm⁻¹ per GPa, were met within 0.4, and nine in ten within 1.1."}, "notes": ["A Grüneisen parameter is −d ln ν/d ln V, and a slope is that times the frequency over the bulk modulus, both at zero pressure and 0 K.", "In our tests, two codes' Grüneisen parameters differed by up to 0.15 for lines above 170 cm⁻¹, and mostly by up to 0.4 for those from 90 to 150, and none under 90 was compared. For a line near 90 cm⁻¹ that pressure softens fast, they were −5.9 and −4.4.", "Polar modes are taken at their transverse frequencies.", "The remaining notes are on the crystal's structure and ground state.", "The gap in r²SCAN is typically 20 to 30% too narrow, by our tests."], "structure": {"cell": {"a": 7.791, "b": 7.897, "c": 5.558}, "sites": [["Al", "4e", 0, 0, 0.2418], ["Al", "4g", 0.1297, 0.3612, 0], ["Si", "4g", 0.2462, 0.7484, 0], ["O", "4g", 0.0773, 0.1371, 0], ["O", "4g", 0.1029, 0.5999, 0], ["O", "4g", 0.4247, 0.6376, 0], ["O", "8h", 0.2298, 0.8666, 0.2396]], "relaxed_in": "r²SCAN", "starting_structure": "a measured one from the Crystallography Open Database"}, "values": {"highest_mode_slope_cm-1_per_GPa": 5.3, "highest_mode_gruneisen_parameter": 0.74, "least_gruneisen_parameter_of_modes_from_50_cm-1": -9.2, "modes": [{"frequency_cm-1": 97, "symmetry": "B3g", "allowed_in": "Raman", "gruneisen_parameter": -9.2, "slope_cm-1_per_GPa": -5.7, "kinetic_energy_and_motion": "O 87%; turns SiO₄ groups"}, {"frequency_cm-1": 153, "symmetry": "B1u", "allowed_in": "infrared", "gruneisen_parameter": -2.8, "slope_cm-1_per_GPa": -2.7, "kinetic_energy_and_motion": "O 89%; turns SiO₄ groups"}, {"frequency_cm-1": 171, "symmetry": "B2g", "allowed_in": "Raman", "gruneisen_parameter": 10.48, "slope_cm-1_per_GPa": 11.5, "kinetic_energy_and_motion": "Al 89%; stretches Al–O"}, {"frequency_cm-1": 181, "symmetry": "B3g", "allowed_in": "Raman", "gruneisen_parameter": 9.68, "slope_cm-1_per_GPa": 11.2, "kinetic_energy_and_motion": "Al 92%; stretches Al–O"}, {"frequency_cm-1": 191, "symmetry": "B2g", "allowed_in": "Raman", "gruneisen_parameter": 1.13, "slope_cm-1_per_GPa": 1.4, "kinetic_energy_and_motion": "O 55%, Al 23%, Si 22%; shifts SiO₄ groups"}, {"frequency_cm-1": 200, "symmetry": "B2u", "allowed_in": "infrared", "gruneisen_parameter": 3.6, "slope_cm-1_per_GPa": 4.6, "kinetic_energy_and_motion": "Al 64%, O 28%"}, {"frequency_cm-1": 204, "symmetry": "B3u", "allowed_in": "infrared", "gruneisen_parameter": 4.72, "slope_cm-1_per_GPa": 6.2, "kinetic_energy_and_motion": "Al 61%, O 31%"}, {"frequency_cm-1": 206, "symmetry": "B3g", "allowed_in": "Raman", "gruneisen_parameter": 1.24, "slope_cm-1_per_GPa": 1.6, "kinetic_energy_and_motion": "O 53%, Al 29%, Si 18%"}, {"frequency_cm-1": 214, "symmetry": "Au", "allowed_in": "neither Raman nor infrared", "gruneisen_parameter": -0.08, "slope_cm-1_per_GPa": -0.1, "kinetic_energy_and_motion": "O 53%, Al 33%"}, {"frequency_cm-1": 222, "symmetry": "Au", "allowed_in": "neither Raman nor infrared", "gruneisen_parameter": 1.05, "slope_cm-1_per_GPa": 1.5, "kinetic_energy_and_motion": "Al 47%, O 47%"}, {"frequency_cm-1": 236, "symmetry": "B2u", "allowed_in": "infrared", "gruneisen_parameter": 1.11, "slope_cm-1_per_GPa": 1.7, "kinetic_energy_and_motion": "O 70%, Al 21%"}, {"frequency_cm-1": 242, "symmetry": "B2g", "allowed_in": "Raman", "gruneisen_parameter": -0.17, "slope_cm-1_per_GPa": -0.3, "kinetic_energy_and_motion": "O 98%; turns SiO₄ groups"}, {"frequency_cm-1": 245, "symmetry": "Ag", "allowed_in": "Raman", "gruneisen_parameter": 1.05, "slope_cm-1_per_GPa": 1.6, "kinetic_energy_and_motion": "O 63%, Si 22%, Al 15%; shifts SiO₄ groups"}, {"frequency_cm-1": 247, "symmetry": "B3u", "allowed_in": "infrared", "gruneisen_parameter": 0.49, "slope_cm-1_per_GPa": 0.8, "kinetic_energy_and_motion": "O 64%, Si 18%, Al 18%; shifts SiO₄ groups"}, {"frequency_cm-1": 279, "symmetry": "B1g", "allowed_in": "Raman", "gruneisen_parameter": -0.12, "slope_cm-1_per_GPa": -0.2, "kinetic_energy_and_motion": "O 92%"}, {"frequency_cm-1": 285, "symmetry": "B3u", "allowed_in": "infrared", "gruneisen_parameter": 1.79, "slope_cm-1_per_GPa": 3.3, "kinetic_energy_and_motion": "Al 54%, O 42%"}, {"frequency_cm-1": 289, "symmetry": "B1u", "allowed_in": "infrared", "gruneisen_parameter": 0.8, "slope_cm-1_per_GPa": 1.5, "kinetic_energy_and_motion": "O 58%, Al 35%"}, {"frequency_cm-1": 289, "symmetry": "Au", "allowed_in": "neither Raman nor infrared", "gruneisen_parameter": 0.1, "slope_cm-1_per_GPa": 0.2, "kinetic_energy_and_motion": "O 88%"}, {"frequency_cm-1": 298, "symmetry": "Ag", "allowed_in": "Raman", "gruneisen_parameter": 1.11, "slope_cm-1_per_GPa": 2.1, "kinetic_energy_and_motion": "O 61%, Si 27%; shifts SiO₄ groups"}, {"frequency_cm-1": 298, "symmetry": "B2g", "allowed_in": "Raman", "gruneisen_parameter": 0.26, "slope_cm-1_per_GPa": 0.5, "kinetic_energy_and_motion": "Al 54%, O 46%"}, {"frequency_cm-1": 307, "symmetry": "B1g", "allowed_in": "Raman", "gruneisen_parameter": 0.73, "slope_cm-1_per_GPa": 1.4, "kinetic_energy_and_motion": "O 70%, Si 20%"}, {"frequency_cm-1": 307, "symmetry": "B2u", "allowed_in": "infrared", "gruneisen_parameter": 0.88, "slope_cm-1_per_GPa": 1.7, "kinetic_energy_and_motion": "O 44%, Si 30%, Al 27%"}, {"frequency_cm-1": 324, "symmetry": "B3g", "allowed_in": "Raman", "gruneisen_parameter": 0.1, "slope_cm-1_per_GPa": 0.2, "kinetic_energy_and_motion": "Al 57%, O 36%"}, {"frequency_cm-1": 325, "symmetry": "Ag", "allowed_in": "Raman", "gruneisen_parameter": 0.73, "slope_cm-1_per_GPa": 1.5, "kinetic_energy_and_motion": "O 82%"}, {"frequency_cm-1": 345, "symmetry": "Au", "allowed_in": "neither Raman nor infrared", "gruneisen_parameter": 0.2, "slope_cm-1_per_GPa": 0.4, "kinetic_energy_and_motion": "O 72%"}, {"frequency_cm-1": 348, "symmetry": "B1g", "allowed_in": "Raman", "gruneisen_parameter": 1.68, "slope_cm-1_per_GPa": 3.8, "kinetic_energy_and_motion": "O 64%, Si 24%"}, {"frequency_cm-1": 352, "symmetry": "B3u", "allowed_in": "infrared", "gruneisen_parameter": 0.48, "slope_cm-1_per_GPa": 1.1, "kinetic_energy_and_motion": "O 52%, Si 32%, Al 17%"}, {"frequency_cm-1": 356, "symmetry": "B2u", "allowed_in": "infrared", "gruneisen_parameter": 1.56, "slope_cm-1_per_GPa": 3.6, "kinetic_energy_and_motion": "O 58%, Al 41%"}, {"frequency_cm-1": 362, "symmetry": "Ag", "allowed_in": "Raman", "gruneisen_parameter": 0.89, "slope_cm-1_per_GPa": 2.1, "kinetic_energy_and_motion": "O 85%; turns SiO₄ groups"}, {"frequency_cm-1": 367, "symmetry": "B1u", "allowed_in": "infrared", "gruneisen_parameter": 1.36, "slope_cm-1_per_GPa": 3.2, "kinetic_energy_and_motion": "O 84%; turns SiO₄ groups"}, {"frequency_cm-1": 373, "symmetry": "B3g", "allowed_in": "Raman", "gruneisen_parameter": 0.81, "slope_cm-1_per_GPa": 1.9, "kinetic_energy_and_motion": "O 69%, Al 31%"}, {"frequency_cm-1": 375, "symmetry": "B1g", "allowed_in": "Raman", "gruneisen_parameter": 1.58, "slope_cm-1_per_GPa": 3.8, "kinetic_energy_and_motion": "O 50%, Al 44%"}, {"frequency_cm-1": 383, "symmetry": "Ag", "allowed_in": "Raman", "gruneisen_parameter": 1.11, "slope_cm-1_per_GPa": 2.7, "kinetic_energy_and_motion": "Al 50%, O 38%"}, {"frequency_cm-1": 388, "symmetry": "B3u", "allowed_in": "infrared", "gruneisen_parameter": 1.2, "slope_cm-1_per_GPa": 3.0, "kinetic_energy_and_motion": "O 70%, Al 26%"}, {"frequency_cm-1": 393, "symmetry": "B2g", "allowed_in": "Raman", "gruneisen_parameter": 0.31, "slope_cm-1_per_GPa": 0.8, "kinetic_energy_and_motion": "O 54%, Al 39%"}, {"frequency_cm-1": 398, "symmetry": "B1g", "allowed_in": "Raman", "gruneisen_parameter": 0.68, "slope_cm-1_per_GPa": 1.7, "kinetic_energy_and_motion": "O 46%, Si 30%, Al 24%"}, {"frequency_cm-1": 407, "symmetry": "B2g", "allowed_in": "Raman", "gruneisen_parameter": 0.85, "slope_cm-1_per_GPa": 2.2, "kinetic_energy_and_motion": "O 75%, Al 23%; turns SiO₄ groups"}, {"frequency_cm-1": 410, "symmetry": "B2u", "allowed_in": "infrared", "gruneisen_parameter": 1.26, "slope_cm-1_per_GPa": 3.3, "kinetic_energy_and_motion": "O 67%, Al 32%"}, {"frequency_cm-1": 419, "symmetry": "B3g", "allowed_in": "Raman", "gruneisen_parameter": 1.07, "slope_cm-1_per_GPa": 2.9, "kinetic_energy_and_motion": "O 90%; turns SiO₄ groups"}, {"frequency_cm-1": 419, "symmetry": "B2u", "allowed_in": "infrared", "gruneisen_parameter": 0.8, "slope_cm-1_per_GPa": 2.2, "kinetic_energy_and_motion": "O 55%, Al 39%"}, {"frequency_cm-1": 433, "symmetry": "B3u", "allowed_in": "infrared", "gruneisen_parameter": 0.67, "slope_cm-1_per_GPa": 1.9, "kinetic_energy_and_motion": "O 65%, Al 33%"}, {"frequency_cm-1": 451, "symmetry": "Ag", "allowed_in": "Raman", "gruneisen_parameter": 0.36, "slope_cm-1_per_GPa": 1.1, "kinetic_energy_and_motion": "O 44%, Al 40%, Si 16%"}, {"frequency_cm-1": 452, "symmetry": "B1u", "allowed_in": "infrared", "gruneisen_parameter": 0.19, "slope_cm-1_per_GPa": 0.6, "kinetic_energy_and_motion": "O 75%; bends SiO₄ groups"}, {"frequency_cm-1": 461, "symmetry": "Au", "allowed_in": "neither Raman nor infrared", "gruneisen_parameter": 1.11, "slope_cm-1_per_GPa": 3.3, "kinetic_energy_and_motion": "O 82%; turns SiO₄ groups"}, {"frequency_cm-1": 476, "symmetry": "B1g", "allowed_in": "Raman", "gruneisen_parameter": 0.54, "slope_cm-1_per_GPa": 1.6, "kinetic_energy_and_motion": "Al 57%, O 29%"}, {"frequency_cm-1": 483, "symmetry": "B2g", "allowed_in": "Raman", "gruneisen_parameter": 0.95, "slope_cm-1_per_GPa": 3.0, "kinetic_energy_and_motion": "O 81%; bends SiO₄ groups"}, {"frequency_cm-1": 488, "symmetry": "B3g", "allowed_in": "Raman", "gruneisen_parameter": 0.55, "slope_cm-1_per_GPa": 1.7, "kinetic_energy_and_motion": "O 70%, Al 23%; stretches Al–O"}, {"frequency_cm-1": 517, "symmetry": "B2u", "allowed_in": "infrared", "gruneisen_parameter": 0.55, "slope_cm-1_per_GPa": 1.8, "kinetic_energy_and_motion": "O 58%, Si 28%"}, {"frequency_cm-1": 519, "symmetry": "B3u", "allowed_in": "infrared", "gruneisen_parameter": 0.93, "slope_cm-1_per_GPa": 3.1, "kinetic_energy_and_motion": "O 55%, Al 43%"}, {"frequency_cm-1": 545, "symmetry": "B3u", "allowed_in": "infrared", "gruneisen_parameter": 0.68, "slope_cm-1_per_GPa": 2.4, "kinetic_energy_and_motion": "O 60%, Si 24%, Al 16%; bends SiO₄ groups"}, {"frequency_cm-1": 547, "symmetry": "B1g", "allowed_in": "Raman", "gruneisen_parameter": 0.51, "slope_cm-1_per_GPa": 1.8, "kinetic_energy_and_motion": "O 50%, Al 32%, Si 18%"}, {"frequency_cm-1": 553, "symmetry": "Ag", "allowed_in": "Raman", "gruneisen_parameter": 1.14, "slope_cm-1_per_GPa": 4.0, "kinetic_energy_and_motion": "O 81%, Al 18%; bends SiO₄ groups"}, {"frequency_cm-1": 558, "symmetry": "Au", "allowed_in": "neither Raman nor infrared", "gruneisen_parameter": 1.14, "slope_cm-1_per_GPa": 4.1, "kinetic_energy_and_motion": "O 77%, Al 21%; stretches Al–O"}, {"frequency_cm-1": 563, "symmetry": "B2u", "allowed_in": "infrared", "gruneisen_parameter": 0.88, "slope_cm-1_per_GPa": 3.2, "kinetic_energy_and_motion": "O 56%, Al 35%"}, {"frequency_cm-1": 573, "symmetry": "Ag", "allowed_in": "Raman", "gruneisen_parameter": 0.7, "slope_cm-1_per_GPa": 2.6, "kinetic_energy_and_motion": "O 45%, Al 28%, Si 26%"}, {"frequency_cm-1": 578, "symmetry": "B1u", "allowed_in": "infrared", "gruneisen_parameter": 0.78, "slope_cm-1_per_GPa": 2.9, "kinetic_energy_and_motion": "O 56%, Al 44%; stretches Al–O"}, {"frequency_cm-1": 588, "symmetry": "Au", "allowed_in": "neither Raman nor infrared", "gruneisen_parameter": 0.76, "slope_cm-1_per_GPa": 2.9, "kinetic_energy_and_motion": "O 48%, Al 46%; stretches Al–O"}, {"frequency_cm-1": 601, "symmetry": "B1u", "allowed_in": "infrared", "gruneisen_parameter": 0.93, "slope_cm-1_per_GPa": 3.6, "kinetic_energy_and_motion": "Al 44%, O 32%, Si 24%; stretches Al–O"}, {"frequency_cm-1": 608, "symmetry": "B1g", "allowed_in": "Raman", "gruneisen_parameter": 1.34, "slope_cm-1_per_GPa": 5.2, "kinetic_energy_and_motion": "O 79%, Al 21%; stretches Al–O"}, {"frequency_cm-1": 610, "symmetry": "B3g", "allowed_in": "Raman", "gruneisen_parameter": 1.32, "slope_cm-1_per_GPa": 5.2, "kinetic_energy_and_motion": "O 57%, Al 36%; stretches Al–O"}, {"frequency_cm-1": 619, "symmetry": "B2g", "allowed_in": "Raman", "gruneisen_parameter": 1.24, "slope_cm-1_per_GPa": 4.9, "kinetic_energy_and_motion": "O 47%, Al 39%; stretches Al–O"}, {"frequency_cm-1": 625, "symmetry": "B3u", "allowed_in": "infrared", "gruneisen_parameter": 1.77, "slope_cm-1_per_GPa": 7.1, "kinetic_energy_and_motion": "O 58%, Al 39%; stretches Al–O"}, {"frequency_cm-1": 632, "symmetry": "Ag", "allowed_in": "Raman", "gruneisen_parameter": 1.01, "slope_cm-1_per_GPa": 4.1, "kinetic_energy_and_motion": "Al 64%, O 27%; stretches Al–O"}, {"frequency_cm-1": 644, "symmetry": "B2g", "allowed_in": "Raman", "gruneisen_parameter": 0.66, "slope_cm-1_per_GPa": 2.7, "kinetic_energy_and_motion": "O 81%, Al 16%; stretches Al–O"}, {"frequency_cm-1": 645, "symmetry": "B2u", "allowed_in": "infrared", "gruneisen_parameter": 1.53, "slope_cm-1_per_GPa": 6.3, "kinetic_energy_and_motion": "O 74%, Al 21%; stretches Al–O"}, {"frequency_cm-1": 653, "symmetry": "B1g", "allowed_in": "Raman", "gruneisen_parameter": 0.73, "slope_cm-1_per_GPa": 3.0, "kinetic_energy_and_motion": "Al 67%, O 25%; stretches Al–O"}, {"frequency_cm-1": 662, "symmetry": "B3g", "allowed_in": "Raman", "gruneisen_parameter": 0.62, "slope_cm-1_per_GPa": 2.6, "kinetic_energy_and_motion": "O 70%, Al 20%; stretches Al–O"}, {"frequency_cm-1": 665, "symmetry": "B2u", "allowed_in": "infrared", "gruneisen_parameter": 1.1, "slope_cm-1_per_GPa": 4.7, "kinetic_energy_and_motion": "O 58%, Al 38%; stretches Al–O"}, {"frequency_cm-1": 670, "symmetry": "B1u", "allowed_in": "infrared", "gruneisen_parameter": 0.86, "slope_cm-1_per_GPa": 3.7, "kinetic_energy_and_motion": "O 94%; stretches Al–O"}, {"frequency_cm-1": 694, "symmetry": "Au", "allowed_in": "neither Raman nor infrared", "gruneisen_parameter": 0.72, "slope_cm-1_per_GPa": 3.2, "kinetic_energy_and_motion": "O 72%, Al 23%; stretches Al–O"}, {"frequency_cm-1": 716, "symmetry": "B1g", "allowed_in": "Raman", "gruneisen_parameter": 0.74, "slope_cm-1_per_GPa": 3.4, "kinetic_energy_and_motion": "O 79%; bends SiO₄ groups"}, {"frequency_cm-1": 719, "symmetry": "Ag", "allowed_in": "Raman", "gruneisen_parameter": 0.79, "slope_cm-1_per_GPa": 3.7, "kinetic_energy_and_motion": "Al 42%, O 40%, Si 18%; stretches Al–O"}, {"frequency_cm-1": 731, "symmetry": "B3u", "allowed_in": "infrared", "gruneisen_parameter": 0.95, "slope_cm-1_per_GPa": 4.5, "kinetic_energy_and_motion": "O 61%, Al 30%; bends SiO₄ groups"}, {"frequency_cm-1": 776, "symmetry": "B3u", "allowed_in": "infrared", "gruneisen_parameter": 0.93, "slope_cm-1_per_GPa": 4.6, "kinetic_energy_and_motion": "O 78%, Al 21%; stretches Al–O"}, {"frequency_cm-1": 794, "symmetry": "B2u", "allowed_in": "infrared", "gruneisen_parameter": 0.79, "slope_cm-1_per_GPa": 4.0, "kinetic_energy_and_motion": "O 68%, Al 24%; stretches Al–O"}, {"frequency_cm-1": 835, "symmetry": "Ag", "allowed_in": "Raman", "gruneisen_parameter": 0.97, "slope_cm-1_per_GPa": 5.2, "kinetic_energy_and_motion": "O 90%; stretches Al–O"}, {"frequency_cm-1": 836, "symmetry": "B1g", "allowed_in": "Raman", "gruneisen_parameter": 1.0, "slope_cm-1_per_GPa": 5.3, "kinetic_energy_and_motion": "O 89%; stretches Al–O"}, {"frequency_cm-1": 863, "symmetry": "B3u", "allowed_in": "infrared", "gruneisen_parameter": 1.04, "slope_cm-1_per_GPa": 5.8, "kinetic_energy_and_motion": "O 66%, Si 32%; stretches Si–O antisymmetrically"}, {"frequency_cm-1": 875, "symmetry": "B2u", "allowed_in": "infrared", "gruneisen_parameter": 0.92, "slope_cm-1_per_GPa": 5.2, "kinetic_energy_and_motion": "O 62%, Si 34%; stretches Si–O antisymmetrically"}, {"frequency_cm-1": 917, "symmetry": "Ag", "allowed_in": "Raman", "gruneisen_parameter": 0.73, "slope_cm-1_per_GPa": 4.3, "kinetic_energy_and_motion": "O 92%; stretches Si–O"}, {"frequency_cm-1": 923, "symmetry": "B2u", "allowed_in": "infrared", "gruneisen_parameter": 0.84, "slope_cm-1_per_GPa": 5.0, "kinetic_energy_and_motion": "O 86%; stretches Si–O"}, {"frequency_cm-1": 927, "symmetry": "B3u", "allowed_in": "infrared", "gruneisen_parameter": 0.75, "slope_cm-1_per_GPa": 4.5, "kinetic_energy_and_motion": "O 87%; stretches Si–O"}, {"frequency_cm-1": 932, "symmetry": "B1u", "allowed_in": "infrared", "gruneisen_parameter": 0.78, "slope_cm-1_per_GPa": 4.7, "kinetic_energy_and_motion": "O 63%, Si 37%; stretches Si–O antisymmetrically"}, {"frequency_cm-1": 932, "symmetry": "B3g", "allowed_in": "Raman", "gruneisen_parameter": 0.76, "slope_cm-1_per_GPa": 4.6, "kinetic_energy_and_motion": "O 62%, Si 38%; stretches Si–O antisymmetrically"}, {"frequency_cm-1": 940, "symmetry": "Au", "allowed_in": "neither Raman nor infrared", "gruneisen_parameter": 0.74, "slope_cm-1_per_GPa": 4.5, "kinetic_energy_and_motion": "O 60%, Si 40%; stretches Si–O antisymmetrically"}, {"frequency_cm-1": 940, "symmetry": "B2g", "allowed_in": "Raman", "gruneisen_parameter": 0.74, "slope_cm-1_per_GPa": 4.5, "kinetic_energy_and_motion": "O 60%, Si 40%; stretches Si–O antisymmetrically"}, {"frequency_cm-1": 945, "symmetry": "B1g", "allowed_in": "Raman", "gruneisen_parameter": 0.67, "slope_cm-1_per_GPa": 4.1, "kinetic_energy_and_motion": "O 88%; stretches Si–O"}, {"frequency_cm-1": 952, "symmetry": "Ag", "allowed_in": "Raman", "gruneisen_parameter": 0.79, "slope_cm-1_per_GPa": 4.8, "kinetic_energy_and_motion": "O 71%, Si 28%; stretches Si–O antisymmetrically"}, {"frequency_cm-1": 968, "symmetry": "B2u", "allowed_in": "infrared", "gruneisen_parameter": 0.85, "slope_cm-1_per_GPa": 5.3, "kinetic_energy_and_motion": "O 65%, Si 32%; stretches Si–O antisymmetrically"}, {"frequency_cm-1": 973, "symmetry": "B3u", "allowed_in": "infrared", "gruneisen_parameter": 0.78, "slope_cm-1_per_GPa": 4.9, "kinetic_energy_and_motion": "O 61%, Si 38%; stretches Si–O antisymmetrically"}, {"frequency_cm-1": 1023, "symmetry": "B1g", "allowed_in": "Raman", "gruneisen_parameter": 0.8, "slope_cm-1_per_GPa": 5.2, "kinetic_energy_and_motion": "O 68%, Si 31%; stretches Si–O antisymmetrically"}, {"frequency_cm-1": 1070, "symmetry": "Ag", "allowed_in": "Raman", "gruneisen_parameter": 0.79, "slope_cm-1_per_GPa": 5.5, "kinetic_energy_and_motion": "O 80%, Si 20%; stretches Si–O antisymmetrically"}, {"frequency_cm-1": 1115, "symmetry": "B1g", "allowed_in": "Raman", "gruneisen_parameter": 0.74, "slope_cm-1_per_GPa": 5.3, "kinetic_energy_and_motion": "O 71%, Si 28%; stretches Si–O antisymmetrically"}], "bulk_modulus_GPa": 156, "percent_change_of_axes_for_1_percent_of_volume": {"a": 0.47, "b": 0.32, "c": 0.21}}, "measured": ["Measured: bulk modulus 162 GPa (andalusite, single crystal, 298 K, adiabatic).", "Measured: bulk modulus 162 GPa (andalusite, 300 K).", "Measured: bulk modulus 159 GPa (andalusite)."], "ground_state": {"method": "r²SCAN", "program": "dft", "energy_above_hull_meV_per_atom": 0, "magnetic_order": "none"}, "notes_on_the_results": {"notes": ["A separate calculation of its harmonic spectrum, by frozen waves, found no imaginary mode at its own wavevectors."]}, "run_times": {"this_property": ["r²SCAN relaxation in a fixed cell, 6 runs (32 atoms, 120 k-points): from 14 s (2 steps) to 28 s (5 steps) on 16 vCPUs (AMD EPYC), summing to 2.2 min.", "r²SCAN DFPT Γ-point phonons with their ground state, 3 runs (32 atoms, 24 k-points): 40 to 53 s each on 16 vCPUs (AMD EPYC), summing to 2.4 min.", "Together these used 75 vCPU-minutes."]}}